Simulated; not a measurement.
{"formula": "Fe7ZnAl4", "space_group": "P-3m1", "property": "magnetic ground state among collinear orders", "method": {"name": "r²SCAN", "program": "dft", "known_error": "On metals of V to Ni other than oxides and halides in our tests, it told rightly whether a magnet has a net moment or is an antiferromagnet in 82 of 96, made strong magnets' net moments 14% too large on average, and gave moments to 13 of 22 that have no magnetic order. Its competing phases and elements may have used any of our builds. Put on one zero, their energies agreed within 0.13 meV per atom in nine of ten, but about one magnetic run in fifty ended in another state."}, "notes": ["The moments are spins alone, and a site's is that within a sphere whose radius is about 0.4 of its atom's shortest bond.", "A label such as Fe1 counts that element's sites, in the structure's order.", "Moments that are too large can reverse the polarisation's sign, as they do in iron.", "r²SCAN puts the magnetic metals Cr, Fe and Co too low in energy beside many of their compounds, so one that has been made can seem unstable, most of all where that element is among its competing phases.", "In our tests r²SCAN made most magnetic metals' net moments too large, a few by over half. A weak moment can be several times too large, and even a large one may not be real."], "caution": "Some of these results are doubtful; see the notes after them.", "structure": {"cell": {"a": 4.143, "c": 10.163}, "sites": [["Fe", "1a", 0, 0, 0], ["Fe", "2c", 0, 0, 0.2384], ["Fe", "2d", "1/3", "2/3", 0.1824], ["Fe", "2d", "1/3", "2/3", 0.4228], ["Zn", "1b", 0, 0, 0.5], ["Al", "2d", "1/3", "2/3", 0.6672], ["Al", "2d", "1/3", "2/3", 0.9225]], "relaxed_in": "r²SCAN", "starting_structure": "a calculated one from the Alexandria database"}, "values": {"magnetic_order": "ferromagnetic", "kind_of_order_is_decided_in_this_method": true, "net_moment_μB_per_formula_unit": 17.08, "magnetisation_T": 1.32, "site_moments_μB": {"Fe1": 2.4, "Fe2": 2.66, "Fe3": 2.59, "Fe4": 2.6, "Zn": -0.04, "Al1": -0.09, "Al2": -0.08}, "spin_polarisation_at_fermi_level_percent": -27, "list_of_orders": [{"order": "parallel spins", "energy_meV_per_magnetic_atom": 0}, {"order": "spins opposed in none of the Fe1–Fe2 pairs at 2.42 Å, none of the Fe2–Fe3 pairs at 2.44 Å, none at 2.46 Å, all of the Fe4–Fe4 pairs at 2.75 Å and all of the Fe2–Fe4 pairs at 4.27 Å", "energy_meV_per_magnetic_atom": 43}, {"order": "spins opposed in none of the Fe1–Fe2 pairs at 2.42 Å, none of the Fe2–Fe3 pairs at 2.44 Å, half at 2.46 Å, none of the Fe4–Fe4 pairs at 2.75 Å and all of the Fe2–Fe4 pairs at 4.27 Å", "energy_meV_per_magnetic_atom": 71}, {"order": "spins opposed in all of the Fe1–Fe2 pairs at 2.42 Å, none of the Fe2–Fe3 pairs at 2.44 Å, half at 2.46 Å, none of the Fe4–Fe4 pairs at 2.75 Å and all of the Fe2–Fe4 pairs at 4.27 Å", "energy_meV_per_magnetic_atom": 155}]}, "ground_state": {"method": "r²SCAN", "program": "dft", "energy_above_hull_meV_per_atom": 56}, "notes_on_the_results": {"notes": ["By their coarse meshes of k-points, the list's energies can be several meV off.", "The polarisation is averaged over about 0.1 eV, and is negative since it favours the minority spin.", "This is the lowest state found from 45 collinear starts. The list's distances and energies, per Fe, are from rougher runs with fewer k-points, on the structure relaxed from parallel spins. With the two compared states relaxed and with the full k-points, the best other state lies 33 meV per Fe higher. The list leaves out further states, from +84 up.", "In its magnetic order, a distortion strains the crystal by up to 2.2% and shifts atoms by up to 0.03 Å, which is averaged out in the structure that is given.", "The search for the ground state has two passes, and its times and messages cover both. That descent is used where it ends clearly lower. The competing phases had no such descent, so a magnetic one may have a lower state too, which would raise the crystal against it. Other runs, those with parallel spins too, may have ended in higher fillings of the orbitals with no warning, so the differences between the magnetic orders can be off either way.", "The filling of the orbitals can lower the symmetry, and so split sites and k-points that would be equivalent. The space group, polarity and names of k-points here are those of the structure with any slight distortion averaged out. To within 0.01 Å, the relaxed atoms themselves have the space group C2/m."]}}